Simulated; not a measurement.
{"formula": "C10H12FeN6O2PdS4", "space_group": "P-1", "property": "orbital make-up of the electronic states", "method": {"name": "r²SCAN+rVV10, with Löwdin's projections of the states", "program": "our DFT code", "known_error": "In our tests on 61 crystals, our DFT code and VASP agreed within 0.05 eV on a centre and 1 point on a share nine times in ten, but another choice of orbitals often changes a share by 10 to 60% of itself, and typically moves a centre by 0.1 eV, or by 0.3 for an early metal's d and 0.7 for a metal's p."}, "notes": ["Our DFT code projects the states on free atoms' orbitals, made orthogonal by Löwdin's method, and our own script averages over energy, so counts and shares are approximate.", "A shell's centre is the mean energy of the middle 80% of its filled states, over all its element's atoms, and its marks are the means around their 10% and 90% points. Its count includes its share of the bonds, so a formally empty shell has one too.", "What a shell has below the lowest energy that is counted, as in the 2s bands of N, O and F, is left out, so its count can be short.", "Energies are from the valence-band top, and states are counted down to −12 eV. A shell may have gaps between its marks, so its centre is a mean and needn't be a level. Weight in a distant band can pull a mark far out, and the centre too.", "The shares of the highest filled and the lowest empty state are means over any states that are degenerate with them. Those within 0.3 eV can differ, since a flatter band nearby can outweigh that state.", "The rest of the states lies in shells that aren't named, such as most elements' outer s, or in no orbital, as between the atoms. Most metals' empty p shells aren't projected on, so their neighbours' counts and shares take in part of that weight.", "The remaining notes are on the crystal's structure and ground state.", "Without a U, the gap in r²SCAN+rVV10 of a compound with moments on an open d shell can be several times too narrow.", "r²SCAN+rVV10 can choose the wrong magnetic order, or give one to a crystal that really has none."], "structure": {"cell": {"a": 7.306, "b": 7.803, "c": 8.214, "alpha": 90.89, "beta": 92.73, "gamma": 69.87}, "sites": [["Fe", "1a", 0, 0, 0], ["Pd", "1h", 0.5, 0.5, 0.5], ["C", "2i", 0.0147, 0.4263, 0.3509], ["C", "2i", 0.0167, 0.3245, 0.4888], ["C", "2i", 0.2853, 0.8932, 0.3241], ["C", "2i", 0.3004, 0.1841, 0.9176], ["C", "2i", 0.3597, 0.6885, 0.8396], ["O", "2i", 0.0967, 0.2095, 0.921], ["N", "2i", 0.0023, 0.3982, 0.6373], ["N", "2i", 0.1868, 0.9537, 0.2075], ["N", "2i", 0.2233, 0.8064, 0.884], ["H", "2i", 0.0267, 0.366, 0.2301], ["H", "2i", 0.0362, 0.2739, 0.8173], ["H", "2i", 0.0296, 0.1822, 0.4793], ["H", "2i", 0.3191, 0.314, 0.8929], ["H", "2i", 0.3664, 0.1345, 0.0369], ["H", "2i", 0.3701, 0.0851, 0.824], ["S", "2i", 0.4175, 0.8179, 0.4919], ["S", "2i", 0.4465, 0.4784, 0.2166]], "relaxed_in": "r²SCAN+rVV10", "starting_structure": "a measured one from the Crystallography Open Database"}, "values": {"filled_shells": {"Fe 3d": {"electrons_per_atom": 6.1, "centre_eV": -3.7, "lower_mark_eV": -7.2, "upper_mark_eV": -0.8}, "Pd 4d": {"electrons_per_atom": 9.0, "centre_eV": -3.18, "lower_mark_eV": -6.0, "upper_mark_eV": -1.6}, "C 2p": {"electrons_per_atom": 2.4, "centre_eV": -6.37, "lower_mark_eV": -9.2, "upper_mark_eV": -3.5}, "O 2p": {"electrons_per_atom": 4.6, "centre_eV": -5.92, "lower_mark_eV": -9.2, "upper_mark_eV": -2.8}, "N 2p": {"electrons_per_atom": 3.5, "centre_eV": -5.45, "lower_mark_eV": -8.6, "upper_mark_eV": -2.4}, "H 1s": {"electrons_per_atom": 0.6, "centre_eV": -6.78, "lower_mark_eV": -9.4, "upper_mark_eV": -3.6}, "S 3p": {"electrons_per_atom": 4.2, "centre_eV": -4.28, "lower_mark_eV": -8.3, "upper_mark_eV": -1.7}}, "shares_within_0.3_eV_of_the_valence_band_top_percent": {"Fe 3d": 67, "C 2p": 11, "S 3p": 9, "Pd 4d": 7, "N 2p": 3, "the rest": 3}, "shares_within_0.3_eV_of_the_conduction_band_bottom_percent": {"S 3p": 32, "Pd 4d": 28, "N 2p": 16, "Fe 3d": 11, "C 2p": 7, "the rest": 7}, "shares_of_the_highest_filled_state_percent": {"Fe 3d": 83, "C 2p": 9, "S 3p": 7, "the rest": 1}, "shares_of_the_lowest_empty_state_percent": {"Pd 4d": 34, "S 3p": 34, "N 2p": 17, "C 2p": 7, "the rest": 8}}, "ground_state": {"method": "r²SCAN+rVV10", "program": "our DFT code", "energy_above_hull_meV_per_atom": 281, "magnetic_order": "antiferromagnetic"}, "notes_on_the_results": {"notes": ["The remaining notes are on the crystal's structure and ground state.", "Its volume ends 5% smaller than in the measured structure from which it began. The calculation leaves out thermal and zero-point expansion."]}, "run_times": {"this_property": ["Our DFT code, r²SCAN+rVV10 single point with density of states (72 atoms, 45 k-points, 200-point k-mesh for the density of states, spin-polarised): 5.0 min on 16 vCPUs (AMD EPYC)."]}}